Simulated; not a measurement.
{"material": "amorphous Hf₇₅Si₂₅ oxide", "nominal_atomic_percent": {"Hf": 25.0, "O": 66.67, "Si": 8.33}, "how_its_cells_were_made": "The learned potential PET-MAD-S 1.6 cooled 6 melts of about 100 atoms (starting temperature 4300 to 4500 K) at 94 to 98 K/ps, with its pressure corrected to DFT's, to 45% of their starting temperature, and then to 300 K in a few ps. VASP, in r²SCAN+rVV10 without spin, then relaxed each glass's atoms and volume at 0 K. Springs kept the hot anions from pairing. So fast a quench leaves more disorder than a real glass has, and the composition may really crystallise or unmix.", "cell": "Number 5 of 6. One cell's values scatter about the glass's.", "atoms_in_the_cell": {"Hf": 25, "O": 68, "Si": 9}, "structure": {"method": "A learned potential's quench, last relaxed in r²SCAN+rVV10 by our DFT code.", "cubic_cell_side_angstrom": 10.969, "positions_angstrom": {"Hf": [[0.26, 8.18, 0.36], [9.55, 8.84, 8.46], [6.99, 4.12, 3.95], [2.9, 6.14, 2.55], [5.63, 7.38, 0.6], [1.02, 6.86, 5.73], [4.85, 7.16, 5.13], [3.45, 6.31, 8.29], [6.25, 8.04, 8.54], [4.36, 0.09, 8.85], [10.8, 5.15, 8.98], [10.65, 9.87, 5.32], [10.71, 5.19, 3.09], [2.13, 3.12, 2.11], [8.58, 6.19, 0.24], [10.57, 1.42, 8.11], [10.68, 1.58, 3.41], [1.75, 9.53, 7.79], [8.55, 7.29, 3.41], [1.59, 0.27, 10.49], [1.85, 9.32, 2.93], [7.2, 9.36, 5.51], [10.36, 2.71, 0.24], [2.68, 1.27, 6.36], [8.9, 10.86, 0.36]], "O": [[9.97, 7.11, 9.79], [1.43, 4.96, 1.73], [2.5, 3.43, 5.72], [3.45, 10.24, 3.43], [10.88, 8.29, 6.85], [7.66, 4.61, 5.83], [9.72, 0.84, 5.09], [5.87, 9.89, 8.93], [6.61, 3.4, 7.94], [3.3, 4.21, 3.51], [7.22, 10.68, 1.27], [3.46, 7.63, 3.79], [2.91, 9.82, 9.52], [0.56, 5.02, 6.8], [3.59, 1.08, 10.48], [1.01, 8.47, 4.55], [3.34, 5.79, 5.89], [8.47, 5.19, 3.19], [4.22, 4.5, 8.29], [10.83, 3.62, 4.61], [1.68, 7.61, 1.75], [10.06, 6.62, 4.57], [1.66, 1.81, 3.52], [1.51, 0.75, 8.43], [10.06, 4.74, 10.87], [2.43, 7.75, 7.14], [4.62, 7.27, 9.68], [1.39, 5.8, 4.09], [1.67, 5.98, 9.17], [3.5, 10.5, 7.19], [7.37, 0.27, 6.12], [1.41, 10.68, 6.03], [10.01, 6.72, 1.75], [7.29, 4.71, 0.05], [8.37, 2.27, 0.08], [4.26, 1.92, 7.8], [4.95, 3.52, 5.89], [10.04, 10.56, 7.37], [8.8, 2.42, 6.99], [10.63, 3.31, 2.19], [5.13, 9.12, 1.36], [6.73, 3.24, 2.12], [0.3, 10.55, 3.49], [5.87, 2.37, 10.7], [10.94, 3.16, 9.16], [7.83, 8.47, 7.23], [7.24, 7.29, 10.07], [0.45, 9.24, 9.47], [5.21, 7.11, 7.14], [4.87, 0.81, 1.69], [8.87, 9.14, 4.44], [7.75, 2.34, 4.46], [10.48, 0.82, 10.09], [9.98, 1.01, 1.65], [5.09, 9.32, 5.48], [1.36, 2.04, 0.53], [1.35, 9.93, 0.98], [6.03, 10.48, 3.58], [4.21, 0.98, 5.13], [5.26, 5.33, 4.33], [7.37, 7.16, 1.67], [0.68, 2.25, 6.61], [8.93, 4.87, 8.15], [8.51, 9.97, 9.57], [6.81, 7.54, 4.5], [9.73, 9.16, 0.99], [4.46, 6.12, 1.39], [3.81, 3.16, 1.13]], "Si": [[7.99, 3.95, 7.23], [3.83, 4.41, 5.06], [8.32, 1.48, 5.66], [5.04, 3.35, 7.53], [4.56, 1.91, 0.55], [5.8, 10.49, 1.94], [7.08, 3.18, 0.54], [4.62, 10.55, 4.47], [0.86, 3.69, 5.88]]}}, "density": {"method": "The volume that VASP's r²SCAN+rVV10 gave after the learned potential's quench.", "known_error": "It was 4% from the measured density (root mean square) in 45 oxide glasses and dense films.", "g_per_cm3": 7.3}, "thermal_conductivity": {"method": "Calculated by the harmonic theory of Allen and Feldman, in r²SCAN+rVV10 without spin, by our plane-wave PAW DFT code. That relaxed the cell's atoms again at its volume, to 0.003 eV/Å, and found its force constants by perturbation theory, at 500 eV and Γ. They were interpolated to 4×4×4 wavevectors, with the long-ranged forces of the Born charges. A mode's diffusivity sums its couplings to the others by the heat flux, and we gave that sum's delta function a Gaussian's standard deviation of 1.2 meV, which is four spacings of the lower half of the modes. The modes have Bose–Einstein statistics, and the structure is frozen at every temperature. Anharmonicity, the long free paths of sound waves, any electrons' heat and a film's interfaces are left out.", "known_error": "It usually reads low, and it failed its check on films. For about 55 bulk oxide glasses at room temperature, it gave a median 0.8 of the measured value, and 0.65 to 1.1 for eight in ten. About a quarter of those were measured as diffusivities, which we multiplied by our own heat capacities. For 19 oxide and nitride films the median was 0.8 too, but that range was 0.5 to 1.6, and it predicted the changes between one laboratory's films no better than assuming none. In–Zn and In–Ga–Zn oxides read 0.45 to 0.75, and no oxide of Hf or Zr could be checked. Other temperatures are nearly unchecked, and the cold values can be much lower still, as Si₃N₄'s was at 100 K.", "at_300_k_w_per_m_k": 0.663, "along_x_y_and_z_at_300_k_w_per_m_k": [0.66, 0.702, 0.626], "by_temperature_w_per_m_k": {"100 K": 0.33, "150 K": 0.45, "200 K": 0.542, "250 K": 0.612, "300 K": 0.663, "400 K": 0.73, "500 K": 0.769, "600 K": 0.792}}, "dielectric_response": {"method": "Perturbation theory in r²SCAN+rVV10 by our DFT code, on a shifted 2×2×2 mesh, with the ions' part from the harmonic modes at Γ. One soft mode can dominate that part in a cell.", "known_error": "These weren't themselves checked against measurements. In 356 oxide cells both constants were a median 2% above those of a method in VASP, whose static constant erred by about 25% against measured oxides. That one was 1.6 to 1.8 times too high for five of nine films with much La or Zr, and only 0.4 to 0.6 of the four highest measured constants, those of Nb₂O₅, SrTa₂O₆, LaLuO₃ and a bismuth borate.", "electronic_dielectric_constant": 3.66, "static_dielectric_constant": 13.0, "mean_born_charges_e": {"Hf": 4.77, "O": -2.24, "Si": 3.68}}, "run_times": ["r²SCAN+rVV10 relaxation, perturbation theory with a field and Allen–Feldman sums in our DFT code (102 atoms): 762 s on 16 vCPUs (AMD EPYC)."]}